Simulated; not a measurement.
{"material": "amorphous Ti₆₇Zr₂₀Ta₁₃ oxide", "nominal_atomic_percent": {"O": 67.37, "Ta": 4.24, "Ti": 21.86, "Zr": 6.53}, "how_its_cells_were_made": "The learned potential PET-MAD-S 1.6 cooled 6 melts of about 100 atoms (starting temperature 3000 to 3400 K) at 67 to 74 K/ps, with its pressure corrected to DFT's, to 45% of their starting temperature, and then to 300 K in a few ps. VASP, in r²SCAN+rVV10 without spin, then relaxed each glass's atoms and volume at 0 K. Springs kept the hot anions from pairing. So fast a quench leaves more disorder than a real glass has, and the composition may really crystallise or unmix.", "cell": "Number 4 of 6. One cell's values scatter about the glass's.", "atoms_in_the_cell": {"O": 68, "Ta": 4, "Ti": 22, "Zr": 7}, "structure": {"method": "A learned potential's quench, last relaxed in r²SCAN+rVV10 by our DFT code.", "cubic_cell_side_angstrom": 10.564, "positions_angstrom": {"O": [[1.62, 3.68, 2.7], [5.17, 9.42, 4.4], [8.52, 1.05, 3.59], [6.87, 4.29, 4.87], [4.78, 2.09, 10.34], [9.79, 4.57, 1.16], [2.89, 10.52, 4.3], [9.92, 10.26, 1.06], [0.97, 1.14, 2.84], [1.7, 8.41, 4.66], [1.5, 9.06, 2.15], [4.8, 9.78, 9.93], [2.46, 8.74, 9.91], [6.6, 9.65, 7.99], [3.99, 2.46, 4.87], [4.28, 9.97, 6.69], [7.14, 4.62, 1.98], [3.26, 4.2, 0.58], [6.32, 0.78, 5.48], [9.97, 8.87, 3.59], [2.96, 6.52, 9.09], [0.82, 2.46, 0.27], [10.38, 0.11, 5.26], [8.83, 0.38, 7.18], [1.79, 1.27, 6.5], [1.14, 3.91, 5.76], [4.49, 4.58, 8.61], [7.99, 9.05, 5.53], [5.87, 6.46, 6.07], [9.09, 4.53, 6.66], [6.27, 8.15, 0.67], [0.97, 6.29, 1.56], [8.09, 5.93, 10.29], [2.1, 3.4, 8.47], [6.8, 1.73, 8.24], [7.95, 6.83, 7.6], [9.48, 4.05, 3.81], [3.3, 7.45, 6.75], [2.39, 0.47, 0.58], [0.7, 5.1, 9.7], [8.36, 8.79, 9.46], [9.0, 3.38, 9.46], [5.52, 7.0, 8.68], [1.86, 9.47, 7.01], [3.96, 4.7, 6.01], [4.88, 10.23, 2.09], [3.81, 7.66, 1.65], [0.18, 7.83, 10.01], [10.16, 8.78, 7.4], [6.03, 2.55, 3.21], [8.35, 2.32, 1.68], [3.91, 7.51, 4.06], [7.18, 0.35, 0.41], [8.78, 6.48, 4.99], [8.86, 7.01, 1.9], [10.43, 2.15, 7.86], [7.55, 9.42, 2.74], [0.72, 6.36, 7.03], [0.57, 10.46, 9.15], [5.48, 5.81, 0.39], [8.32, 2.31, 5.52], [4.42, 1.98, 7.55], [4.47, 4.77, 3.05], [6.52, 3.73, 10.27], [6.55, 7.1, 3.13], [3.8, 1.98, 2.1], [6.85, 4.33, 7.82], [0.81, 6.01, 4.03]], "Ta": [[8.29, 8.67, 7.54], [10.56, 5.35, 5.7], [1.02, 10.07, 3.81], [0.39, 0.23, 7.24]], "Ti": [[0.33, 3.26, 9.36], [10.16, 6.39, 0.33], [5.01, 4.04, 4.54], [7.97, 2.95, 3.76], [2.71, 4.77, 9.57], [7.08, 6.45, 1.46], [4.48, 6.15, 7.16], [1.0, 9.68, 0.16], [5.21, 8.4, 2.87], [1.94, 2.15, 1.72], [5.59, 0.46, 7.12], [7.55, 5.65, 6.09], [3.47, 8.89, 5.41], [8.37, 0.31, 5.29], [6.58, 5.56, 9.26], [6.79, 9.5, 10.0], [0.25, 4.76, 2.7], [8.24, 3.72, 0.61], [8.47, 8.03, 3.59], [8.43, 0.28, 1.8], [5.47, 2.92, 8.77], [4.2, 0.52, 0.57]], "Zr": [[2.17, 7.32, 2.96], [4.8, 0.86, 3.84], [5.1, 3.74, 1.41], [4.26, 7.74, 10.26], [1.48, 7.91, 8.15], [8.47, 2.66, 7.52], [2.75, 2.92, 6.51]]}}, "density": {"method": "The volume that VASP's r²SCAN+rVV10 gave after the learned potential's quench.", "known_error": "It was 4% from the measured density (root mean square) in 45 oxide glasses and dense films.", "g_per_cm3": 4.93}, "thermal_conductivity": {"method": "Calculated by the harmonic theory of Allen and Feldman, in r²SCAN+rVV10 without spin, by our plane-wave PAW DFT code. That relaxed the cell's atoms again at its volume, to 0.003 eV/Å, and found its force constants by perturbation theory, at 500 eV and Γ. They were interpolated to 4×4×4 wavevectors, with the long-ranged forces of the Born charges. A mode's diffusivity sums its couplings to the others by the heat flux, and we gave that sum's delta function a Gaussian's standard deviation of 1.2 meV, which is four spacings of the lower half of the modes. The modes have Bose–Einstein statistics, and the structure is frozen at every temperature. Anharmonicity, the long free paths of sound waves, any electrons' heat and a film's interfaces are left out.", "known_error": "It usually reads low, and it failed its check on films. For about 55 bulk oxide glasses at room temperature, it gave a median 0.8 of the measured value, and 0.65 to 1.1 for eight in ten. About a quarter of those were measured as diffusivities, which we multiplied by our own heat capacities. For 19 oxide and nitride films the median was 0.8 too, but that range was 0.5 to 1.6, and it predicted the changes between one laboratory's films no better than assuming none. In–Zn and In–Ga–Zn oxides read 0.45 to 0.75, and no oxide of Hf or Zr could be checked. Other temperatures are nearly unchecked, and the cold values can be much lower still, as Si₃N₄'s was at 100 K.", "at_300_k_w_per_m_k": 1.06, "along_x_y_and_z_at_300_k_w_per_m_k": [1.02, 1.1, 1.05], "by_temperature_w_per_m_k": {"100 K": 0.474, "150 K": 0.696, "200 K": 0.858, "250 K": 0.975, "300 K": 1.06, "400 K": 1.17, "500 K": 1.23, "600 K": 1.27}}, "dielectric_response": {"method": "Perturbation theory in r²SCAN+rVV10 by our DFT code, on a shifted 2×2×2 mesh, with the ions' part from the harmonic modes at Γ. One soft mode can dominate that part in a cell.", "known_error": "These weren't themselves checked against measurements. In 356 oxide cells both constants were a median 2% above those of a method in VASP, whose static constant erred by about 25% against measured oxides. That one was 1.6 to 1.8 times too high for five of nine films with much La or Zr, and only 0.4 to 0.6 of the four highest measured constants, those of Nb₂O₅, SrTa₂O₆, LaLuO₃ and a bismuth borate.", "electronic_dielectric_constant": 5.26, "static_dielectric_constant": 32.7, "mean_born_charges_e": {"O": -2.62, "Ta": 6.55, "Ti": 5.11, "Zr": 5.62}}, "run_times": ["r²SCAN+rVV10 relaxation, perturbation theory with a field and Allen–Feldman sums in our DFT code (101 atoms): 614 s on 16 vCPUs (AMD EPYC)."]}